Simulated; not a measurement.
{"formula": "V2O3", "space_group": "Pbca", "property": "band gap", "method": {"name": "HSE06, without phonons or spin–orbit coupling", "program": "dft", "known_error": "In our tests on seven magnetic oxides of Ti or V, HSE06's gap was 0.9 to 2.2 eV wider than the measured one."}, "notes": ["HSE06's band edges were sought on its k-mesh, at points where the ground state's bands lie at or near their edges, and where its own levels pointed to a narrower gap. So a place that symmetry doesn't fix is usually taken from those bands, and is only rough.", "HSE06 can hold up moments and open a false gap in a compound that is really a metal, as many with one d electron or a mixed valence are.", "Coordinates of k are in the reciprocal axes of the conventional cell.", "The remaining notes are on the crystal's structure and ground state.", "r²SCAN+U can choose the wrong magnetic order, or give one to a crystal that really has none."], "caution": "The crystal's structure or ground state is in some doubt; see the notes after the results.", "structure": {"cell": {"a": 5.038, "b": 5.368, "c": 14.787}, "sites": [["V", "8c", -0.0026, 0.1758, 0.073], ["V", "8c", -0.0015, 0.2436, 0.3218], ["O", "8c", 0.1407, 0.1137, 0.2018], ["O", "8c", 0.1555, 0.6725, 0.5489], ["O", "8c", 0.2009, 0.5307, 0.8748]], "relaxed_in": "r²SCAN+U (U = 1 eV on V)", "starting_structure": "a calculated one from the Materials Project"}, "values": {"band_gap_eV": 2.16, "gap_type": "indirect", "valence_top_at": "near k = (0.27, 0.01, 0.5)", "conduction_bottom_at": "Γ", "least_direct_gap_eV": 2.2, "least_direct_gap_at": "near k = (0.27, 0.01, 0.5)", "sizes_of_the_largest_moments_within_atomic_spheres_μB": {"V": 1.55}}, "measured": ["Measured on V2O3 (monoclinic, antiferromagnetic insulator, C2/c): band gap 0.75 eV (single crystal, optical conductivity).", "Measured on V2O3 (phase not stated): band gap 0.6 eV (approximate, insulating phase below about 150 K).", "Measured on V2O3 (phase not stated): ordered moment 1.2 μB (for V, antiferromagnetic phase).", "Measured on V2O3 (monoclinic, C2/c): ordered moment 1.2 μB (for V, neutron diffraction).", "Measured on V2O3 (monoclinic, C2/c): ordered moment 1.2 μB (for V, antiferromagnetic phase)."], "ground_state": {"method": "r²SCAN+U", "program": "dft", "energy_above_hull_meV_per_atom": 25, "band_gap_eV": 0.87, "magnetic_order": "antiferromagnetic"}, "notes_on_the_results": {"notes": ["The remaining notes are on the crystal's structure and ground state.", "The crystal lies 25 meV per atom above another structure of this formula, a measured one (COD 1532125) in space group C2/c."]}, "run_times": {"this_property": ["HSE06 single point with band energies (40 atoms, 18 k-points, bands at 9 k-points, spin-polarised): 3.8 min on 16 vCPUs (AMD EPYC)."]}}